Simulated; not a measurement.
{"formula": "Cu2ZnGeSe2S2", "space_group": "Fmm2", "property": "surface energy and band edges", "of": {"face": "(0 0 1)", "terminations": ["half a plane of Cu, with 2 S at 1.19 Å beneath it as cut", "half a plane of Cu, with 2 Se at 1.48 Å beneath it as cut"]}, "method": {"name": "r²SCAN on a slab", "program": "dft"}, "notes": ["The cut leaves half of one plane on each side, and a face that ends in a whole plane can have very different values.", "The cut breaks 6.8 Cu–S (2.27 Å) and 6.8 Cu–Se (2.41 Å) bonds per nm², for the two new faces together.", "The slab's two sides differ, so its energy and stress are their means, and any pair of numbers is in the order of the terminations.", "The slab is bare and stoichiometric. A learned potential (PET-OMat) chose its cut.", "The remaining notes are on the crystal's structure and ground state.", "r²SCAN puts Cu's and Ag's filled d levels too high, so such a compound's gap is typically 0.6 to 1.1 eV too narrow, and can close."], "caution": "Some of these results are doubtful; see the notes after them.", "values": {"mean_surface_energy_J_per_m2": null, "ionisation_energy_eV": null, "electron_affinity_eV": null}, "structure": {"cell": {"a": 7.619, "b": 7.723, "c": 10.919}, "sites": [["Cu", "8b", 0.25, 0.25, 0], ["Zn", "4a", 0, 0, 0.2289], ["Ge", "4a", 0, 0, 0.7338], ["Se", "8c", 0, 0.2466, 0.8647], ["S", "8d", 0.2404, 0, 0.6087]], "relaxed_in": "r²SCAN", "starting_structure": "a calculated one from the Materials Project", "slab": {"atoms": 32, "thickness_A": 21.8, "surface_cell": {"a": 5.42, "b": 5.42, "gamma": 90.8}}}, "ground_state": {"method": "r²SCAN", "program": "dft", "energy_above_hull_meV_per_atom": 16, "magnetic_order": "none"}, "notes_on_the_results": {"notes": ["As cut, the slab seems to have an electric field inside, from a polar cut or from charge that passes between its sides, and it wasn't relaxed. Another termination of this face needn't have one. Such a field tilts a slab's levels, and makes its energy depend on its thickness. So its figures are unreliable, and none is given as a value.", "The remaining notes are on the crystal's structure and ground state.", "Another structure of this formula, one from the Materials Project in space group Pmn2_1, lies 9 meV per atom below the crystal."], "on_the_method": {"known_error": "None applies, since it gives no value."}}, "run_times": {"this_property": ["The learned potential PET-OMat, first guess at the structure, which DFT may not use (8 atoms): 9 s on 4 vCPUs (AMD EPYC).", "The learned potential PET-OMat, screening and relaxations of candidate slabs, 4 runs (at most 128 atoms): from 31 s (1 face) to 4.6 min (13 faces) on 16 vCPUs (AMD EPYC), summing to 7.0 min.", "r²SCAN single point, 18 runs: from 18 s (8 atoms, 1,458 k-points) to 7.4 min (80 atoms, 54 k-points, cell with vacuum) on 16 vCPUs (AMD EPYC), summing to 26 min.", "r²SCAN single point, 5 runs: from 20 s (8 atoms, 225 k-points) to 57 s (24 atoms, 16 k-points, cell with vacuum) on 4 vCPUs, summing to 2.8 min.", "r²SCAN relaxation in a fixed cell, 7 runs (cell with vacuum): from 21 s (24 atoms, 16 k-points, 4 steps) to 3.6 min (80 atoms, 12 k-points, 7 steps) on 16 vCPUs (AMD EPYC), summing to 8.3 min.", "HSE06 single point with band energies (8 atoms, 5×5×5 k-mesh, bands at 3 k-points): 50 s on 16 vCPUs (AMD EPYC).", "r²SCAN single point with band energies, 2 runs (8 atoms, bands at 1 k-point): 14 s (5×5×5 k-mesh) and 15 s (128 k-points) on 4 vCPUs (AMD EPYC).", "r²SCAN single point with band energies, 2 runs (cell with vacuum): 79 s (40 atoms, 25 k-points, bands at 20 k-points) and 3.2 min (80 atoms, 15 k-points, bands at 17 k-points) on 16 vCPUs (AMD EPYC).", "HSE06 single point, 3 runs (cell with vacuum): from 62 s (24 atoms, 9 k-points) to 2.7 min (48 atoms, 6 k-points) on 16 vCPUs (AMD EPYC), summing to 5.3 min.", "Together these used 14 vCPU-hours.", "These runs were for 5 cuts of its faces together."]}}